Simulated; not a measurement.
{"formula": "Y2WO6", "space_group": "P2_12_12_1", "property": "refractive index and optical absorption", "method": {"name": "r²SCAN by independent particles, moved to HSE06's gap, without excitons, local fields, phonons or spin–orbit coupling", "program": "dft", "known_error": "In our tests on 54 crystals with direct gaps over 1.2 eV, it missed the refractive index measured below the gap by 3% on average, while Abbe numbers were about a quarter too high, and absorption near the edge was often only half the measured."}, "notes": ["If p, d or f levels of W form a band edge, spin–orbit coupling mixes them, which can brighten a weak or forbidden transition, though not one that parity forbids.", "The onsets share the error of HSE06's gap. In our tests on 35 oxides of early transition metals to which it gave over 4 eV, HSE06's gap was always wider than the measured one, mostly an edge of absorption, by 1.0 eV on average.", "Coordinates of k are in the reciprocal axes of the conventional cell.", "The remaining notes are on the crystal's structure and ground state.", "A real form can lie above another if it is made at high pressure or temperature. DFT can also misrank two forms, as r²SCAN puts rutile above anatase, and hcp Co above bcc.", "In a wide-gap oxide of Ti, V, Nb, Ta, Mo or W, the gap in r²SCAN is typically 0 to 15% below the measured edge of absorption, by our tests."], "caution": "Some of these results are doubtful; see the notes after them.", "structure": {"cell": {"a": 5.231, "b": 8.58, "c": 20.807}, "sites": [["Y", "4a", 0.0083, 0.2478, 0.3006], ["Y", "4a", 0.0397, 0.7447, 0.932], ["Y", "4a", 0.0426, 0.0859, 0.0652], ["Y", "4a", 0.0886, 0.1041, 0.8347], ["W", "4a", 0.0142, 0.4773, 0.811], ["W", "4a", 0.0674, 0.4812, 0.0569], ["O", "4a", 0.1228, 0.8266, 0.6331], ["O", "4a", 0.1025, 0.8171, 0.4014], ["O", "4a", 0.179, 0.6218, 0.753], ["O", "4a", 0.1786, 0.1092, 0.3804], ["O", "4a", 0.1851, 0.0456, 0.502], ["O", "4a", 0.2074, 0.4517, 0.6212], ["O", "4a", 0.2139, 0.3793, 0.5025], ["O", "4a", 0.2081, 0.1263, 0.6407], ["O", "4a", 0.2262, 0.3181, 0.7784], ["O", "4a", 0.2407, 0.3249, 0.016], ["O", "4a", 0.2279, 0.4455, 0.3711], ["O", "4a", 0.2456, 0.0283, 0.2503]], "relaxed_in": "r²SCAN", "starting_structure": "a measured one from the Crystallography Open Database"}, "values": {"refractive_index_at_long_wavelengths": 2.06, "electronic_permittivity": 4.25, "refractive_index_at_589_nm": 2.11, "birefringence_at_long_wavelengths": 0.008, "birefringence_at_589_nm": 0.009, "abbe_number": 31, "onset_of_direct_absorption_at_1_per_μm_eV": 4.93, "onset_above_band_gap_eV": 0.11, "onset_of_direct_absorption_at_10_per_μm_eV": 5.2, "direct_absorption_at_589_nm_per_μm": 0, "efficiency_of_an_ideal_solar_cell_0.5_μm_thick_by_direct_absorption_percent": 0.0}, "ground_state": {"method": "r²SCAN", "program": "dft", "energy_above_hull_meV_per_atom": 25, "magnetic_order": "none"}, "notes_on_the_results": {"notes": ["Every transition is moved up by 1.09 eV, which makes the least direct gap 4.86 eV, as in HSE06. The band gap in HSE06 is 4.82 eV, and without phonons nothing is absorbed between the two.", "The transition across r²SCAN's least direct gap, at a point near k = (0.05, 0, 0), is weak: its Kane energy 2|p|²/m is 0.01 eV, as a mean over polarisations (0.04 along a, 0.00 along b and 0.00 along c). Several states lie at each end, and the Kane energy is summed over those at one end. The first transition at that point whose mean Kane energy is 1 eV or more lies 0.48 eV higher.", "The polarisations' onsets lie close together: their spread, from where one reaches 1 per μm to where all do, is 0.05 eV.", "Up to 12 eV, the mean ε₂, smoothed, has peaks of 5.4 at 5.9 eV and 5.7 at 10.0 eV.", "Spin–orbit coupling, which is left out, narrows the band gap by 0.06 eV, and may move the onsets by as much.", "The remaining notes are on the crystal's structure and ground state.", "The crystal lies 25 meV per atom above another structure of this formula, one from the Materials Project in space group P2/c."]}, "run_times": {"this_property": ["HSE06 single point with band energies (72 atoms, 8 k-points, bands at 5 k-points): 3.1 min on 32 vCPUs (AMD EPYC).", "r²SCAN single point with independent-particle optics, 2 runs (72 atoms, 24 k-points): 2.3 min (1 k-point for the optics, 239 empty bands) and 31 min (324 empty bands) on 16 vCPUs (AMD EPYC).", "Together these used 11 vCPU-hours."]}}